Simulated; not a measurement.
{"formula": "Ba2CaTeO6", "space_group": "Fm-3m", "property": "point defect", "of": {"defect": "O vacancy"}, "method": {"name": "r²SCAN supercell at one k-point, searched from several starting structures in PBEsol, corrected for its size, and set against HSE06's band edges", "program": "VASP 6.6.1, with our DFT code for the band edges and the permittivity, and pydefect 0.10.1 for the correction", "known_error": "Seven anion vacancies' levels were 0.6 eV from measured ones on average; formation energies were 0.5 eV off for Schottky and Frenkel pairs, nearly all in halides, and a like calculation of neutral oxygen vacancies was 0.8 eV off."}, "notes": ["Charges from +2 to 0 were calculated, in a supercell of 60 atoms whose images lie 10.3 Å apart. There, at one mean-value k-point, away from Γ, VASP relaxed seven defect structures with PBEsol, and then, with r²SCAN, the best at each charge that the defect held. A relaxation stops, often at its first step in the second functional, once it is predicted to gain under 4 meV more in the first or 8 meV in the second, and that gain is counted. One that runs out of steps may have up to 50 meV left. The size correction (after Kumagai and Oba) uses a static permittivity of 17.1.", "The remaining notes are on the crystal's structure and ground state.", "The gap in r²SCAN is typically 20 to 30% too narrow, by our tests."], "caution": "Some of these results are doubtful; see the notes after them.", "values": {"host_band_gap_eV": 5.22, "stable_charges": [2, 1, 0], "further_charges_may_be_stable": true, "transition_levels": [{"charges": "+2/+1", "above_valence_band_eV": 2.13, "below_conduction_band_eV": 3.09}, {"charges": "+1/0", "above_valence_band_eV": 2.36, "below_conduction_band_eV": 2.86}], "formation_energy_with_fermi_level_at_valence_band_top_eV": {"+2": -2.88, "+1": -0.75, "0": 1.61}, "formation_energy_with_fermi_level_in_mid_gap_eV": 1.61, "growth_for_these_energies": {"favours_the_defect": "most", "chemical_potentials_from_elements_at_0_K_eV": {"O": -2.48}, "in_equilibrium_with": ["solid CaO from the Materials Project", "solid Ba₂OTe from the Materials Project"]}, "opposite_growth": {"chemical_potentials_from_elements_at_0_K_eV": {"O": -1.1}, "in_equilibrium_with": ["O₂ gas at 1000 K and 1 bar"], "adds_to_formation_energy_eV": 1.38}, "unpaired_electrons": {"+2": 0, "+1": 1, "0": 0}, "capture_of_a_carrier": {"charge_before": 1, "captures": "electron", "zero_phonon_line_eV": 2.86, "relaxation_energy_eV": 1.34, "mean_phonon_energy_meV": 59, "huang_rhys_factor": 22.8, "classical_barrier_to_nonradiative_capture_eV": 0.44, "emission_peak_if_radiative_eV": 1.53, "emission_width_at_300_K_eV": 0.73}}, "structure": {"cell": {"a": 8.409}, "sites": [["Ba", "8c", 0.25, 0.25, 0.25], ["Ca", "4a", 0, 0, 0], ["Te", "4b", 0.5, 0.5, 0.5], ["O", "24e", 0.2705, 0, 0]], "relaxed_in": "r²SCAN", "starting_structure": "a calculated one from the Materials Project"}, "ground_state": {"method": "r²SCAN", "program": "our DFT code", "energy_above_hull_meV_per_atom": 0, "magnetic_order": "none"}, "notes_on_the_results": {"notes": ["Aligned by the mean electrostatic potential, HSE06's valence-band top lies 0.81 eV below r²SCAN's, and its conduction-band bottom 0.29 eV above r²SCAN's, whose gap is 4.13 eV with the supercell's settings. These values leave out spin–orbit coupling, which hardly changes the ground state's gap. Unless it is said below, a deep level stays put while those edges move, so its depth changes by that edge's shift.", "At a charge of +2, its nearest Te (at first 1.93 Å away) moves about 0.1 Å outwards, and its nearest Ca (at first 2.27 Å away) moves about 0.1 Å outwards. At a charge of +1, with one unpaired electron and 92% of the atoms' spin on one Te and four O, its nearest Te (at first 1.93 Å away) moves by under 0.05 Å on average, and its nearest Ca (at first 2.27 Å away) moves about 0.1 Å outwards. At a charge of 0, its nearest Te (at first 1.93 Å away) moves about 0.15 Å inwards, and its nearest Ca (at first 2.27 Å away) moves about 0.1 Å outwards.", "At a charge of +1 the defect can capture an electron from the conduction-band bottom, which frees 2.86 eV. The atoms then move, by 3.0 amu^½ Å in mass-weighted distance, and give 1.34 eV to phonons, so the emission peaks at 1.53 eV. Of that relaxation, 0.43 eV is the correction for the cell's size, mostly for the ions' polarisation beyond it. The motion and its forces are only those within the cell. By the forces that set off that motion, the phonons' mean energy is 59 meV, and so the Huang–Rhys factor is 23. That makes the band 0.66 eV wide at half its height in the cold, and 0.73 eV at 300 K. The two states' parabolas cross 0.44 eV up, which is the classical barrier to capture without light. Any error in HSE06's gap passes into these energies. Stiff modes rule the phonons' mean energy, so the Huang–Rhys factor is a lower bound. The electron is taken from its band's edge, though by this method it first traps itself in this crystal, by 0.78 eV, which would lower the zero-phonon line by as much. In our tests in GaN, this method's emission peaks were 0.15 to 0.9 eV too low.", "No run was made at a negative charge, since the search stops where PBEsol shows no level of the defect's own for more electrons, so such a state isn't ruled out.", "O₂ is taken as no richer than at 1000 K and 1 bar, and all else is at 0 K. With the Fermi level less than 1.44 eV above the valence-band top its energy is below zero, so it would form until it had pushed the Fermi level back.", "The charge +1 is stable by only 0.11 eV, which is within this method's error, so it may not be stable at all. HSE06 often makes so wide a gap too narrow, by a few tenths of an eV or, in the widest, by over 2 eV, so levels may lie further from one edge or both than is given, and one just inside the true gap may be missed. The edges' error also passes into the formation energies of charged states, and of those with a shallow or localised carrier."]}, "run_times": {"this_property": ["Our DFT code, HSE06 single point with band energies (10 atoms, 4×4×4 k-mesh, bands at 1 k-point): 30 s on 16 vCPUs (AMD EPYC).", "Our DFT code, r²SCAN single point with band energies (10 atoms, 5×5×5 k-mesh, bands at 4 k-points): 4 s on 4 vCPUs (AMD EPYC).", "Our DFT code, r²SCAN DFPT Γ-point phonons, permittivity and Born charges with their ground state (10 atoms, 4×4×4 k-mesh, further k-points of its own for the field's response): 63 s on 4 vCPUs (Intel Xeon Platinum 8488C).", "pydefect, finite-size charge corrections, 7 runs: 2 s each on 4 vCPUs, summing to 14 s.", "Its runs, timed or not, include those on the perfect crystal, and any on an element, but not those behind its hull of competing phases."]}}